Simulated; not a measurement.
{"formula": "YZr2Ti2", "space_group": "P4/mbm", "property": "electric field gradients and quadrupole couplings", "method": {"name": "r²SCAN", "program": "dft", "known_error": "In our tests on 74 crystals, none a known magnet or with a U, 83 quadrupole couplings lay typically 10% from the measured ones, but small ones can be far off, and in four salts with nearly degenerate d orbitals Fe's Mössbauer splittings were mostly 1.6 to 3 times too large."}, "notes": ["The gradients are for atoms at rest. Vzz is the tensor's principal value of largest size. A coupling is the size of eQVzz/h, for the isotope's tabulated quadrupole moment Q (Stone, IAEA, INDC(NDS)-0833, 2021).", "The gradients are those of the magnetic state, whose order, uneven filling of the orbitals or slight distortion can give a site a gradient or an asymmetry that the structure's symmetry forbids. Where it makes a site's atoms differ, the largest is given. An NQR line leaves out the hyperfine field of that order, which would split it."], "caution": "Some of these results are doubtful; see the notes after them.", "values": {"sites": {"Y": {"Vzz_1e21_V_per_m2": 7.67, "asymmetry": 0.0}, "Zr": {"Vzz_1e21_V_per_m2": -5.97, "asymmetry": 0.01, "isotope": "91Zr", "quadrupole_coupling_size_MHz": 25.4, "highest_NQR_line_MHz": 7.63}, "Ti": {"Vzz_1e21_V_per_m2": 0.97, "asymmetry": 0.64, "Vzz_axis": "at right angles to c", "isotope": "49Ti", "quadrupole_coupling_size_MHz": 5.79, "highest_NQR_line_MHz": 1.19}}}, "structure": {"cell": {"a": 8.207, "c": 3.393}, "sites": [["Y", "2a", 0, 0, 0], ["Zr", "4h", 0.168, 0.668, 0.5], ["Ti", "4g", 0.3784, 0.8784, 0]], "relaxed_in": "r²SCAN", "starting_structure": "a calculated one from the Alexandria database"}, "ground_state": {"method": "r²SCAN", "program": "dft", "energy_above_hull_meV_per_atom": 120, "magnetic_order": "antiferromagnetic"}, "notes_on_the_results": {"notes": ["At Y and Zr, a coarser mesh of k-points may change the gradient by up to a quarter, or by 0.04 × 10²¹ V/m² where it is small.", "The remaining notes are on the crystal's structure and ground state.", "DFT often gives a metal weak moments that the real one lacks, so this one's may not be real."]}, "run_times": {"this_property": ["r²SCAN single point with electric field gradients, 2 runs (10 atoms, spin-polarised): 79 s (1,666 k-points) and 87 s (832 k-points) on 16 vCPUs."]}}